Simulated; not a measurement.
{"step": "SiBrCH3* → SiCH3* + Br*", "face": "Mo₃Si(110)", "about": "Part of a network of reactions for the thermal atomic layer deposition of Mo3Si on itself. The slab was cut from the crystal at rev-vdW-DF2's lattice (a = 4.891 Å), and is 6.7 Å thick, with its lowest 44% of atoms held and Si outermost. In rev-vdW-DF2 it had the lowest surface energy of 15 endings of 5 low-index faces that aren't polar, each in its smallest cell, at chemical potentials midway between those of the film's equilibria with its two neighbouring solids. In rev-vdW-DF2's tests of this slab with Cl, CO and an adatom, a finer k-mesh than the energies' moved an energy of adsorption by up to 0.008 eV (0.5%), a wider cell (where the site was the same) by 0.005 eV (0.3%), and more held layers by 0.05 eV (3.1%), where the percentages are of those energies' mean size.", "method": "Plane-wave PAW DFT in our DFT code. rev-vdW-DF2 made the structures and vibrations, from starts that learned potentials proposed, and r²SCAN+rVV10, optB88-vdW and RPBE are single points on those structures. optB88-vdW is close kin to rev-vdW-DF2, so their agreement shows little, and RPBE has no dispersion, so it binds large fragments too weakly. A star marks what is adsorbed. Each fragment is alone in its cell on a clean face, where a film that grows is crowded and rough. Energies are electronic, with no zero-point energy unless they say so. The slab is Mo48Si24, with its lowest 32 atoms held, in a cell of 1.35 nm² by 25 Å, with a dipole correction. Its k-mesh is 2×2 shifted for structures and 3×3 shifted for energies, which are extrapolated from a Gaussian smearing of 0.2 eV. Each energy had a search for lower electronic states. rev-vdW-DF2's also tested for a magnet, and the other methods have spin only where it found one. Wavenumbers are with the slab held still, so by the reduced mass the stretch of a bond to one of its atoms is too low, by up to about half where that atom is much the lighter. Reactants and products are each at their lowest found, and apart, from runs that aren't among those timed here. Atoms count as bonded within 1.22 times the sum of their covalent radii plus 0.1 Å, and hollows of different stacking aren't told apart.", "search": "The learned potential PET-MAD began 18 scans and 40 guesses with the bonds half made, and refined the lowest, which it also tried at 24 other places. Another learned potential climbed from 32 copies of the lowest tops. DFT tried 4 of the lowest paths, and a lower one may exist. Moves between sites and conformers are taken to be faster than the step. One calculator jumped between all these structures, which is the likely cause of any warning on its trajectory's energy.", "known_errors": ["Against 15 barriers of small molecules on Ru, Rh, Ir and NiAl, derived from measurements (three are those of functionals that match molecular beams, one of them RPBE), the mean absolute error was 0.41 eV (46% of the mean size) in rev-vdW-DF2, 0.50 (55%) in r²SCAN+rVV10, 0.35 (39%) in optB88-vdW and 0.16 (18%) in RPBE. On average rev-vdW-DF2 put the 7 from the gas 0.56 eV (77%) too low, the 5 splittings on the surface 0.29 eV (31%) too low and the 3 recombinations 0.28 eV (22%) too high. In rev-vdW-DF2, 29 differences between them of over 0.2 eV (0.87 on average) were 58% off, and 86% had the right sign. So rev-vdW-DF2 missed our pass mark (0.2 eV and 25%, with differences under 50% off and 85% right in sign). RPBE met it. Trends between faces are barely tested. No measured case had a halogen, a precursor or a large ligand, or was on Mo or a silicide.", "A random 162 steps were searched again on PET-MAD alone, about three times as hard and from another seed. In rev-vdW-DF2 its top was over 0.1 eV lower (about 14% of a typical barrier) in 24, and that much higher in 11. Only 10 of the lower ones were converged saddles that lead to the products, and those were at most 0.5 eV lower.", "As a test of the program alone, VASP made r²SCAN+rVV10 single points on the same structures for 1099 steps of smaller fragments without spin. Its barriers differed from our DFT code's by a mean 0.004 eV (0.6% of their mean size), and by at most 0.03."], "outcome": "The top is a saddle that was converged on DFT's forces, with a negative curvature along its mode. DFT relaxations from its two sides gave the structures before and after it. Those could stop at 0.05 eV/Å, so either may be a shelf and no true minimum.", "top_above_the_reactants_eV": {"rev-vdW-DF2": 0.18, "r²SCAN+rVV10": 0.23, "optB88-vdW": 0.19, "RPBE": 0.21, "range": "0.05 eV, 25% of their mean size (0.05 eV without RPBE)"}, "reaction_energy_eV": {"rev-vdW-DF2": -0.08, "r²SCAN+rVV10": -0.12, "optB88-vdW": -0.03, "RPBE": -0.12, "range": "0.09 eV, of values near zero (0.09 eV without RPBE)", "signs": "too near zero to tell"}, "rates": {"about": "By transition-state theory, at kT/h over the highest in free energy of the top and the two sides, with no tunnelling, diffusion or count of equivalent paths. Where two fragments meet, a constant is per site, and is to be multiplied by both coverages. The adsorbate's atoms vibrate harmonically on a rigid slab, with imaginary modes and those under 50 cm⁻¹ raised to that, which understates the entropy of what is loosely bound.", "°C": [200, 300, 400], "forward": {"rev-vdW-DF2_zero_point_change_to_the_top_eV": -0.02, "rev-vdW-DF2_prefactor_over_the_top_at_300_°C_per_s": "7.5e+12", "log10_rate_constant_per_s": {"rev-vdW-DF2": [11.1, 11.4, 11.7], "r²SCAN+rVV10": [10.5, 11.0, 11.3], "optB88-vdW": [11.0, 11.3, 11.6], "RPBE": [10.8, 11.2, 11.5], "range": [0.6, 0.4, 0.4], "range_without_RPBE": [0.6, 0.4, 0.4]}}, "backward": {"rev-vdW-DF2_zero_point_change_to_the_top_eV": -0.01, "rev-vdW-DF2_prefactor_over_the_top_at_300_°C_per_s": "2.0e+12", "log10_rate_constant_per_s": {"rev-vdW-DF2": [9.6, 10.1, 10.4], "r²SCAN+rVV10": [8.6, 9.3, 9.7], "optB88-vdW": [10.0, 10.4, 10.7], "RPBE": [8.9, 9.5, 9.9], "range": [1.4, 1.1, 1.0], "range_without_RPBE": [1.4, 1.1, 1.0]}}}, "in_rev-vdW-DF2": {"apart": {"SiBrCH3*": "Si to 1 Mo and 1 Si; Br to 1 Mo", "Br*": "Br to 1 Mo and 1 Si", "SiCH3*": "Si to 2 Mo and 2 Si"}, "along_the_path": {"before": {"eV_against_the_top_on_the_structures_mesh": -0.18, "parting_Si5–Br6_Å": 2.42, "bonded": "Si to 1 Mo and 1 Si; Br to 1 Mo"}, "top": {"eV_against_the_top_on_the_structures_mesh": 0.0, "parting_Si5–Br6_Å": 2.87, "bonded": "Si to 2 Mo and 2 Si; Br to 1 Mo"}, "after": {"eV_against_the_top_on_the_structures_mesh": -0.28, "parting_Si5–Br6_Å": 4.15, "bonded": "Si to 2 Mo and 2 Si; Br to 1 Mo"}}, "at_the_top": {"bonds_to_the_slab_Å": {"Si5–Si(s)": [2.4, 2.91], "Si5–Mo(s)": [2.41, 2.99], "Br6–Mo(s)": [2.73]}, "own_bonds_Å": {"C1–H2": 1.1, "C1–H3": 1.1, "C1–H4": 1.1, "C1–Si5": 1.88, "Si5–Br6": 2.87}, "bader_charge_e": -0.33, "bader_charges_e": {"C1": -0.72, "H2": 0.04, "H3": 0.04, "H4": 0.04, "Si5": 0.78, "Br6": -0.52}, "work_function_eV": {"clean": 4.7, "with_it": 4.59}, "d_band_centre_of_the_bonded_atoms_when_clean_eV": -0.28, "largest_move_of_a_slab_atom_Å": 0.14, "wavenumbers_cm-1": "126i 46 59 86 113 127 140 215 270 698 745 758 1213 1388 1394 2948 3032 3044", "structure_Å": "C1 0.00 0.00 3.25; H2 0.68 0.77 3.64; H3 0.04 -0.88 3.91; H4 -1.02 0.40 3.23; Si5 0.51 -0.50 1.51; Br6 3.23 -1.05 2.22; Mo(s) 0.35 -1.72 -0.56; Mo(s) -0.46 1.39 -0.60; Si(s) -1.98 -0.76 0.03; Si(s) 1.95 0.64 -0.04; Mo(s) 3.54 -1.40 -0.47"}}, "run_times": ["a search for a fragment's poses with the learned potential PET-MAD (78 atoms): 533 s on 16 vCPUs (AMD EPYC).", "a search for a step's saddles with the learned potential PET-MAD (78 atoms): 454 s on 16 vCPUs (AMD EPYC).", "rev-vdW-DF2 search for a saddle and its ends in our DFT code, with the learned potential PET-MAD choosing the steps, 2 runs (78 atoms): 566 to 1,412 s each on 16 vCPUs (AMD EPYC).", "rev-vdW-DF2 relaxation of a slab in our DFT code (72 atoms): 31 s on 16 vCPUs (AMD EPYC).", "rev-vdW-DF2 single point on a slab in our DFT code, with a search for lower electronic states, 3 runs (72 to 78 atoms): 15 to 504 s each on 16 vCPUs (AMD EPYC).", "r²SCAN+rVV10 single point on a slab in our DFT code, with a search for lower electronic states, 2 runs (72 to 78 atoms): 108 to 225 s each on 16 vCPUs (AMD EPYC).", "optB88-vdW single point on a slab in our DFT code, with a search for lower electronic states, 2 runs (72 to 78 atoms): 43 to 84 s each on 16 vCPUs (AMD EPYC).", "RPBE single point on a slab in our DFT code, with a search for lower electronic states, 2 runs (72 to 78 atoms): 35 to 76 s each on 16 vCPUs (AMD EPYC).", "searches for saddles and their ends with a learned potential, and not DFT (78 atoms): 19 s on one shared H100.", "rev-vdW-DF2 force constants of an adsorbate by finite differences in our DFT code (78 atoms): 709 s on 16 vCPUs (AMD EPYC)."]}